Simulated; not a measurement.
{"formula": "Sc2CoCuSn2", "space_group": "P3m1", "property": "Mössbauer parameters", "of": {"nucleus": "119Sn"}, "method": {"name": "r²SCAN", "program": "dft", "known_error": "In our tests its isomer shifts missed 27 measured ones by 0.12 mm/s on average, and its splittings were typically a quarter off, and too large for tin(II)."}, "notes": ["The parameters are for atoms at rest. Velocities are for the γ ray of 23.87 keV. The splitting has the sign of eQVzz, for the excited level's tabulated quadrupole moment Q of −132 mb (Stone, IAEA, INDC(NDS)-0833, 2021). A site's number counts its element's sites in the structure's order.", "The hyperfine field rests on the calculated magnetic order, leaves out its orbital and dipolar parts, and isn't given as a value. At Sb in Pd₂MnSb it was 15% too large (Phys. Rev. C 13, OSTI 7362589).", "The isomer shift is against CaSnO₃ or SnO₂, from the density at the nucleus by a straight line that is fitted to the measured shifts of 27 sites. How well it ranks similar crystals hasn't been tested.", "Spin–orbit coupling is left out, which can move the gradients at and beside Sn. In our tests it moved some heavy elements' by next to nothing, and Bi's in Bi₂Se₃ by over half.", "The gradients are those of the magnetic state, whose order, uneven filling of the orbitals or slight distortion can give a site a gradient or an asymmetry that the structure's symmetry forbids.", "The remaining notes are on the crystal's structure and ground state.", "r²SCAN puts the magnetic metals Cr, Fe and Co too low in energy beside many of their compounds, so one that has been made can seem unstable, most of all where that element is among its competing phases.", "A non-collinear magnetic order, of which none was calculated, may be lower.", "r²SCAN can give a metal moments that are too large, or that the real one lacks, and can choose the wrong order."], "caution": "The crystal's structure or ground state is in some doubt; see the notes after the results.", "structure": {"cell": {"a": 4.39, "c": 6.779}, "sites": [["Sc", "1a", 0, 0, 0], ["Sc", "1a", 0, 0, 0.4893], ["Co", "1b", "1/3", "2/3", 0.1793], ["Cu", "1c", "2/3", "1/3", 0.6629], ["Sn", "1b", "1/3", "2/3", 0.7668], ["Sn", "1c", "2/3", "1/3", 0.2598]], "relaxed_in": "r²SCAN", "starting_structure": "a calculated one, made by putting other elements into a structure from the Materials Project or the Crystallography Open Database and relaxing it with the learned potential PET-OMat"}, "values": {"sites": {"Sn1": {"isomer_shift_mm_per_s": 1.62, "quadrupole_splitting_mm_per_s": -0.35, "Vzz_1e21_V_per_m2": 4.26, "asymmetry": 0.07, "Vzz_axis": "along c (towards a neighbouring Co)", "contact_hyperfine_field_T": null}, "Sn2": {"isomer_shift_mm_per_s": 1.6, "quadrupole_splitting_mm_per_s": -0.8, "Vzz_1e21_V_per_m2": 9.63, "asymmetry": 0.05, "Vzz_axis": "along c (towards a neighbouring Cu)", "contact_hyperfine_field_T": null}}, "mean_isomer_shift_mm_per_s": 1.61}, "ground_state": {"method": "r²SCAN", "program": "dft", "energy_above_hull_meV_per_atom": 41, "magnetic_order": "antiferromagnetic"}, "notes_on_the_results": {"notes": ["At Sn1 the calculation gives a contact hyperfine field of size 4.7 T.", "At Sn2 the calculation gives a contact hyperfine field of size 0.6 T.", "By Löwdin's projections, Sn1's valence shell holds 1.45 s and 3.53 p electrons, of which the p orbital along the axis of Vzz holds 1.13 electrons, and the two across it 1.20 each on average; Sn2's valence shell holds 1.42 s and 3.48 p electrons, of which the p orbital along the axis of Vzz holds 1.11 electrons, and the two across it 1.19 each on average. These counts move charge from anions to cations, so they compare only between sites with like neighbours, and to about 0.03 electron. In our tests an imbalance of under 0.2 electron followed the gradient poorly. In a few test crystals an s electron was worth about +3.6 mm/s of shift, and a p electron −0.4.", "The remaining notes are on the crystal's structure and ground state.", "In its magnetic order, a distortion shifts atoms by up to 0.01 Å, which is averaged out in the structure that is given."]}, "run_times": {"this_property": ["r²SCAN single point with electric field gradients, 2 runs (12 atoms, spin-polarised): 85 s (384 k-points) and 2.7 min (960 k-points) on 16 vCPUs (AMD EPYC).", "r²SCAN single point (12 atoms, 384 k-points, spin-polarised): 94 s on 16 vCPUs (AMD EPYC).", "Together these used 91 vCPU-minutes."]}}